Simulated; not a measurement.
{"film": "amorphous Ga–Zn oxide (Ga:Zn = 1:1)", "defect": "one added H", "method": "Plane-wave PAW DFT in VASP 6.6.1, with the potentials In_d, Ga_d_GW, Zn, O and H, at 450 eV, in a periodic amorphous cell of about 72 metal atoms, made self-consistent at the one k-point (¼, ¼, ¼). Each run begins with a rough one in PBEsol, which in a charged cell gives a BRMIX warning, as it starts from neutral atoms. Every run is a single point at a structure that r²SCAN relaxed in our DFT code, in a cell that a learned potential had quenched. A defect's structure is a minimum from a search about one site. It needn't be the lowest there, nor its charge the stable one. The cell has one defect for about 100 O, and a uniform background cancels any charge. Its O are matched to the perfect film's by the least movement, which also names any vacant site, and a distance from the defect is from the nearest of that site and its H. r²SCAN and LAK are meta-GGAs, and HSE06 is a screened hybrid. A quadrupole coupling, as NMR sees it, is C_Q = eQV_zz/h, where V_zz is the largest principal value in size of the electric field gradient at the nucleus, with the atoms at rest and no spin. η is that tensor's asymmetry, from 0 to 1, and near 1 the sign of C_Q means little. Q is 2.85783 for ²H, −25.58 for ¹⁷O, 772 for ¹¹⁵In, 107 for ⁷¹Ga and 122 for ⁶⁷Zn, in mb (Pyykkö, Mol. Phys. 116, 1328, 2018), the last good to 8%. The cores are frozen, so their polarisation is left out. The atoms described are any H, any hydroxyl's O, the nearest metal to any H on metal and, where electrons are trapped, the nearby metal or pair of metals whose spheres gain most s electrons in r²SCAN. Beside an H, those must also match the metals that hold the electrons in our DFT code. If that leaves no O or no metal, the most changed one is added, which is that within 4 Å whose 1s level the defect moves most, up or down. In, Ga and Zn count as bonded to O within 2.65, 2.35 and 2.5 Å, and to H within 2.45, 2.2 and 2.25, and H to O within 1.3.", "film's_making": "The film is modelled by 8 cubic, periodic and stoichiometric cells of 162 atoms, with no surface and no hydrogen of their own. A learned potential cooled each from a melt, at 10 K/ps from 1,900 to 700 K, at no pressure. r²SCAN relaxed the cells to zero pressure, though a cube keeps a shear stress of about 1 GPa, and aged them: it put a vacancy (neutral, and +2) or a proton at each O, or a hydride beside each metal atom, relaxed, undid that and relaxed again, and kept any form that was over 0.04 eV lower with no O–O or metal–metal bond. A wider search can still find lower ones. A sputtered or ALD film isn't made so, and its structure may differ.", "known_errors": "Against PySCF's r²SCAN with all electrons in 11 small molecules, the gradients at In, Ga and Zn were on average 10 to 12% too small with the usual potentials, and 2 to 4% with semicore ones, which free the next s and p shells. With either they were about 4% too small at O, and 3% too large at H. In four cells of amorphous InGaZnO₄, semicore potentials raised In's by 10%, Ga's by 9% and Zn's by 4%. No value here is corrected for that. In five defects' cells with the usual potentials, a cutoff of 600 eV or four k-points moved an element's in r²SCAN by under 1% on average. No larger cell was tried, and no second code has repeated a film.", "lab_check": "Against seven measured couplings of Zn, Ga and O in crystalline oxides and hydroxides, r²SCAN's median miss was 20%, which misses our bar of 15%, LAK's 20% and HSE06's 18%. r²SCAN's were 20 to 26% too small at three Ga, 43% at the one Zn, and up to 17% too large at three O. With semicore potentials, which we tried afterwards, its median miss was 18%. We found none at In or H, or in a film.", "series": "Quadrupole couplings: added H atoms in amorphous Ga–Zn oxide (Ga:Zn = 1:1)", "cell": {"name": "cell 7, site 116", "atoms_with_no_defect": "Ga36 Zn36 O90", "side_Å": 12.69, "film's_density_g/cm³": 5.17}, "charge": "+1", "hydrogen_is": "a hydroxyl", "atoms_within_4_Å_of_the_defect_or_described_below,_by_their_numbers_in_this_cell,_xyz_in_Å": "H 162: 0.00 0.00 0.00; O 157: 0.98 -0.05 -0.14; O 72: -1.62 0.36 0.62; Ga 18: -0.62 1.48 1.64; Ga 8: 1.47 1.60 -0.84; Zn 45: 1.08 -2.03 -0.49; O 93: -0.52 -2.42 0.61; O 123: 0.21 2.52 0.35; Ga 19: -2.24 -1.45 0.56; O 128: -2.44 -1.01 -1.38; Zn 46: -2.75 0.89 -0.90; O 116: 0.66 1.72 -2.49; O 79: 0.54 0.91 2.92; O 155: 0.53 -2.18 -2.36; Ga 35: -1.23 -1.64 -2.67; O 142: 2.74 -2.33 0.54; O 76: 3.48 0.41 -1.16; Zn 57: 3.67 -0.52 0.57; Ga 7: 1.96 -0.12 3.30; O 152: -2.19 -1.58 2.75; O 74: 2.71 2.90 -0.40", "about_this_form": ["The film doesn't go back once this defect is undone, so its changes include a lasting rearrangement."], "nuclei": [{"nucleus": "²H of atom 162", "is": "a hydroxyl's H", "neighbours_(and_how_many_O_each_metal_has)": "nearest O at 0.986 and 1.77 Å; its O has Ga at 1.86 Å (4 O), Zn at 2.02 Å (4 O)", "C_Q_MHz": {"r²SCAN": 0.223, "LAK": 0.222, "HSE06": 0.224}, "η": {"r²SCAN": 0.11, "LAK": 0.12, "HSE06": 0.11}}, {"nucleus": "¹⁷O of atom 157", "is": "a hydroxyl's O", "neighbours_(and_how_many_O_each_metal_has)": "Ga at 1.86 Å (4 O), Zn at 2.02 Å (4 O); H at 0.986 Å", "from_the_defect_Å": 0.99, "in_the_perfect_film": "Ga at 1.89 Å (5 O), Ga at 1.97 Å (4 O), Zn at 2.05 Å (4 O), Zn at 2.11 Å (4 O)", "moved_from_there_Å": 0.35, "in_the_perfect_film_in_r²SCAN": {"C_Q_MHz": 2.63, "η": 0.33}, "C_Q_MHz": {"r²SCAN": 6.04, "LAK": 5.86, "HSE06": 6.23}, "η": {"r²SCAN": 0.82, "LAK": 0.94, "HSE06": 0.8}}, {"nucleus": "⁷¹Ga of atom 18", "is": "the most changed metal within 4 Å", "neighbours": "O at 1.81, 1.82, 1.83 and 1.86 Å; nearest metal Zn at 2.81 Å", "from_the_defect_Å": 2.29, "in_the_perfect_film": "O at 1.82, 1.84, 1.85 and 1.97 Å; nearest metal Ga at 2.87 Å", "moved_from_there_Å": 0.7, "in_the_perfect_film_in_r²SCAN": {"C_Q_MHz": 22.7, "η": 0.6}, "C_Q_MHz": {"r²SCAN": -14.4, "LAK": -14.4, "HSE06": -15.0}, "η": {"r²SCAN": 0.47, "LAK": 0.47, "HSE06": 0.46}}], "other_atoms_within_4_Å": {"columns": "the atom (and its neighbours), its distance from the defect in Å, C_Q in MHz in the perfect film in r²SCAN, the same here in r²SCAN, LAK and HSE06, and η here in r²SCAN", "rows": ["O 72 (Ga2Zn, was Ga2Zn2) 1.77 2.85 4.53 4.23 4.69 0.70", "Ga 8 (4 O, was 5 O) 2.33 22.9 25.1 25.4 25.8 0.67", "Zn 45 (4 O) 2.35 17.1 13.8 14.3 14.3 0.96", "O 93 (Ga2Zn) 2.55 4.58 2.81 2.64 2.99 0.68", "O 123 (Ga3) 2.56 4.03 4.58 4.25 4.79 0.21", "Ga 19 (6 O) 2.73 13.6 10.0 10.1 10.2 0.32", "O 128 (Ga2Zn) 2.98 4.08 3.93 3.79 4.04 0.84", "Zn 46 (4 O) 3.03 25.7 20.2 20.6 -20.9 0.98", "O 116 (Ga2Zn) 3.09 5.54 5.54 5.05 5.78 0.54", "O 79 (Ga2Zn) 3.10 -4.53 4.66 4.26 4.90 0.96", "O 155 (Ga2Zn) 3.25 6.41 6.58 6.21 6.73 0.22", "Ga 35 (4 O) 3.37 14.9 18.4 18.3 19.1 0.35", "O 142 (GaZn3) 3.63 -1.86 -1.91 -1.82 -2.00 0.07", "O 76 (GaZn2, was Ga2Zn2) 3.69 -4.09 -4.17 -3.99 -4.30 0.55", "Zn 57 (4 O) 3.75 21.1 20.0 20.3 20.5 0.65", "Ga 7 (4 O) 3.84 16.5 12.2 12.1 12.5 0.60", "O 152 (Ga2Zn2) 3.86 -3.34 3.72 3.59 3.79 0.07", "O 74 (Ga2Zn) 3.99 4.09 4.37 3.95 4.58 0.79"]}, "run_times": ["r²SCAN ground state, with core levels and field gradients, in VASP, 2 runs (162 to 163 atoms): 628 to 645 s each on 16 vCPUs (AMD EPYC).", "LAK ground state, with core levels and field gradients, in VASP (163 atoms): 604 s on 16 vCPUs (AMD EPYC).", "HSE06 ground state, with core levels and field gradients, in VASP (163 atoms): 2,531 s on 16 vCPUs (AMD EPYC)."]}